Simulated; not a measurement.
{"formula": "BaZr4(PO4)6", "space_group": "R-3", "property": "core-level binding energy in X-ray photoemission", "of": {"line": "Zr 3d5/2"}, "method": {"name": "HSE06 without the valence electrons' spin–orbit coupling, with a core electron taken out of one atom in a supercell of 35 atoms, and the valence electrons relaxed (ΔSCF)", "program": "dft", "known_error": "In our tests without moments, this calculation in HSE06 put 15 measured lines of elements past Ti too low by 0.4 to 2.8 eV, so only differences between one element's crystals should be set against measurements."}, "notes": ["The hole leaves the supercell charged. The DFT code adds 0.89 eV for its periodic images, with the electrons' permittivity of 2.9 to 3.0 that it gives in r²SCAN.", "Counted from the valence band's top, an energy tells as much of that top as of the atom's charge, and a spectrum that is counted from the Fermi level would lie higher.", "The sites of Zr are numbered as the structure lists them, and a value without a site is the mean over its atoms.", "The energies are the calculation's own, with no measured line to set their scale. In the supercell, the DFT code's search for a lower state of the electrons was off. Satellites, vibrations and surfaces are left out.", "The remaining notes are on the crystal's structure and ground state.", "The gap in r²SCAN is typically 20 to 30% too narrow, by our tests."], "structure": {"cell": {"a": 8.673, "c": 24.121}, "sites": [["Ba", "3a", 0, 0, 0], ["Zr", "6c", 0, 0, 0.1509], ["Zr", "6c", 0, 0, 0.3522], ["P", "18f", 0.0049, 0.2885, 0.7483], ["O", "18f", -0.0201, 0.1818, 0.8013], ["O", "18f", -0.0047, 0.8129, 0.9073], ["O", "18f", 0.0733, 0.223, 0.7002], ["O", "18f", 0.0573, 0.2194, 0.3989]], "relaxed_in": "r²SCAN", "starting_structure": "a measured one from the Crystallography Open Database"}, "values": {"binding_energy_from_the_valence_band_top_eV": 178.54, "binding_energy_from_the_valence_band_top_by_site_eV": {"Zr1": 178.6, "Zr2": 178.48}, "counted_from": "the valence band's top"}, "ground_state": {"method": "r²SCAN", "program": "dft", "energy_above_hull_meV_per_atom": 0, "magnetic_order": "none"}, "notes_on_the_results": {"notes": ["The same calculation in plain r²SCAN gives a mean of 180.43 eV. Part of that difference is the core's own, and alike in all of the element's crystals."]}, "run_times": {"this_property": ["HSE06 single point (35 atoms, 2×2×2 k-mesh): 16 s on 16 vCPUs (AMD EPYC).", "r²SCAN DFPT permittivity and Born charges with their ground state (35 atoms, 25 k-points, further k-points of its own for the field's response): 24 s on 16 vCPUs (AMD EPYC).", "pydefect, image-charge correction: 3 s on 4 vCPUs (AMD EPYC).", "HSE06 ΔSCF core-level binding energy from a ground state and a spin-polarised core-hole run, 2 runs (35 atoms, 2×2×2 k-mesh): 3.7 min each on 16 vCPUs (AMD EPYC).", "r²SCAN single point (35 atoms, 2×2×2 k-mesh): 11 s on 4 vCPUs (AMD EPYC).", "r²SCAN ΔSCF core-level binding energy from a ground state and a spin-polarised core-hole run, 2 runs (35 atoms, 2×2×2 k-mesh): 21 to 22 s each on 16 vCPUs (AMD EPYC).", "Together these used 2.4 vCPU-hours."]}}